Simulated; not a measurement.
{"formula": "CsAlW2O8", "space_group": "P-3m1", "property": "relaxed structure and formation energy", "method": {"name": "r²SCAN", "program": "dft", "known_error": "On oxides and halides in our tests, it missed measured formation enthalpies by 0.07 eV per atom and volumes by 1% on average. Its competing phases and elements may have used any of our builds. Put on one zero, their energies agreed within 0.13 meV per atom in nine of ten, but about one magnetic run in fifty ended in another state."}, "notes": ["The values with spin–orbit coupling rest on a further run, with no atom moved. All the others leave it out.", "The hull is built from a list of measured and predicted phases of these elements, in the same method. Most of those were relaxed by a learned potential and then loosely by DFT, which in a few left the potential's cell as it was.", "In our tests the cohesive energies of 22 transition metals missed by 0.4 eV per atom on average, and a compound carries its elements' errors in proportion.", "A label such as O1 counts that element's sites, in the structure's order.", "The formation energy is relative to bcc Cs, fcc Al, bcc W and O₂ molecules.", "Our list of phases has no other structure of this formula, so none was compared.", "In a wide-gap oxide of Ti, V, Nb, Ta, Mo or W, the gap in r²SCAN is typically 0 to 15% below the measured edge of absorption, by our tests."], "structure": {"cell": {"a": 5.596, "c": 8.099}, "sites": [["Cs", "1a", 0, 0, 0], ["Al", "1b", 0, 0, 0.5], ["W", "2d", "1/3", "2/3", 0.2967], ["O", "2d", "1/3", "2/3", 0.0818], ["O", "6i", 0.158, 0.842, 0.3638]], "relaxed_in": "r²SCAN", "before_relaxation": {"source": "a calculated one from the Open Quantum Materials Database", "space_group": "P-3m1", "cell": {"a": 5.591, "c": 7.707}, "sites": [["Cs", "1a", 0, 0, 0], ["Al", "1b", 0, 0, 0.5], ["W", "2d", "1/3", "2/3", 0.2842], ["O", "2d", "1/3", "2/3", 0.0559], ["O", "6i", 0.1569, 0.8431, 0.3563]]}}, "values": {"formation_energy_eV_per_atom": -2.565, "energy_above_hull_meV_per_atom": 23, "cohesive_energy_eV_per_atom": 6.14, "band_gap_eV": 5.21, "gap_is_direct": true, "least_direct_gap_eV": 5.21, "density_g_per_cm3": 4.96, "volume_Å3_per_atom": 18.3, "magnetic_order": "none", "formation_energy_with_spin_orbit_eV_per_atom": -2.557, "band_gap_with_spin_orbit_eV": 5.17, "least_direct_gap_with_spin_orbit_eV": 5.17, "dimensions_of_bonding": 3, "is_polar": false, "nearest_neighbours_Å": {"W–O": 1.74, "Al–O": 1.89, "Cs–O": 3.3}, "neighbours": {"Cs": "12 O (6 at 3.30 and 6 at 3.32 Å)", "Al": "6 O at 1.89 Å [AlO₆ octahedron]", "W": "4 O (1 at 1.74 and 3 at 1.78 Å) [WO₄ tetrahedron]", "O1": "1 W at 1.74 Å and 3 Cs at 3.30 Å", "O2": "1 W at 1.78 Å, 1 Al at 1.89 Å (W–O–Al 162°) and 1 Cs at 3.32 Å"}, "shortest_distances_of_other_pairs_Å": {"Al–W": 3.63}, "lowest_mixture_of_other_formulas": [{"formula": "Cs6W11O36", "space_group": "R-3c", "share_of_atoms": 0.736, "formation_energy_eV_per_atom": -2.405}, {"formula": "Al2O3", "space_group": "R-3c", "share_of_atoms": 0.208, "formation_energy_eV_per_atom": -3.308, "structure_is_from": "the Materials Project"}, {"formula": "WO3", "space_group": "Pbcn", "share_of_atoms": 0.056, "formation_energy_eV_per_atom": -2.313, "structure_is_from": "the Materials Project"}], "energy_above_that_mixture_meV_per_atom": 23}, "notes_on_the_results": {"notes": ["DFT reaches this structure both by itself and after a learned potential has taken the relaxation's first steps. No distortion of lower symmetry was looked for, except any that an order of spins or orbitals brings, so the crystal may be unstable against one.", "Through its 6 O, Al shares corners with 6 W. Through its 4 O, W shares corners with 3 Al. That count leaves out Cs.", "No moments survive from a start with parallel spins.", "The band gap is direct, at Γ."]}, "run_times": {"relaxation_and_ground_state": ["The learned potential PET-MAD, first guess at the structure, which DFT may not use (12 atoms): 14 s on 4 vCPUs (AMD EPYC).", "r²SCAN single point, 4 runs (12 atoms): from 4 s (36 k-points) to 15 s (240 k-points) on 4 vCPUs (Intel Xeon), summing to 40 s.", "r²SCAN relaxation, 2 runs (12 atoms): 11 s (48 k-points, 4 steps) and 12 s (36 k-points, 6 steps) on 4 vCPUs (Intel Xeon).", "r²SCAN single point with band energies, 2 runs (12 atoms, 48 k-points): 8 s (bands at 8 k-points) and 12 s (bands at 38 k-points) on 4 vCPUs (Intel Xeon).", "r²SCAN+SOC single point with band energies (12 atoms, 36 k-points, bands at 9 k-points): 5 s on 16 vCPUs (Intel Xeon).", "Together these used 7.8 vCPU-minutes."]}}